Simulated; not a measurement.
{"formula": "FeCO3", "space_group": "R-3c", "property": "how the gap and the moments change with volume and pressure", "method": {"name": "a calculation under pressure, starting from the crystal as relaxed in vdW-DF-cx", "program": "VASP 6.6.1", "run_in": "vdW-DF-cx", "as_run": ["VASP calculated the response to pressure, in vdW-DF-cx."], "in_general": "The crystal is held at 2% less and more volume, or 1% if its gap is narrow, with its shape and atoms relaxed, in the ground state's own method and magnetic order. The gap is that method's own, and not a hybrid's. No slope counts where the two sides differ widely, as when another band edge or spin state takes over. Our DFT code or VASP gives each cell's forces, stress, moments and levels. Our DFT code relaxes the atoms, and our own scripts do so for VASP, whose stress they correct for its cutoff. They also choose the cells and take differences."}, "notes": ["These calculations were built for searches that have targets. A number that is said to meet or count for no target, or not to be judged, is one that we don't rely on."], "structure": {"cell": {"a": 4.676, "c": 15.047}, "sites": [["Fe", "6b", 0, 0, 0], ["C", "6a", 0, 0, 0.25], ["O", "18e", 0.2773, 0, 0.25]], "relaxed_in": "vdW-DF-cx", "starting_structure": "a measured one from the Crystallography Open Database"}, "values": {"gap's_slope_with_the_logarithm_of_the_volume_in_eV": null, "gap's_slope_with_pressure_in_meV_per_GPa": null, "least_direct_gap's_slope_with_the_logarithm_of_the_volume_in_eV": null, "growth_of_the_moments_for_1%_more_volume_in_%": null, "bulk_modulus_under_hydrostatic_pressure_in_GPa": null}, "notes_on_the_results": {"notes": ["VASP calculated the response to pressure, in vdW-DF-cx.", "Under pressure: the cell's shape doesn't follow smoothly, so the numbers that follow may be far off, and don't count as results. With 1% less and more volume (steps of 0.01 in ln V), and the shape and atoms relaxed, in the same magnetic order, the pressure changes by +1.35 and −1.29 GPa, which is a bulk modulus of 132 GPa. Each 1% of volume changes a by 0.01% and c by 0.60%. The vdW-DF-cx gap changes by −2 meV when squeezed and by +43 meV when stretched. Those make no single slope, as the top of the valence bands moves to another k-point when stretched. The squeezed side alone gives a dE/d ln V of 0.17 eV and the stretched side 4.30, and neither counts for a target. The least direct gap changes by +2 meV when squeezed and by +22 meV when stretched. Those make no single slope. The squeezed side alone gives a dE/d ln V of −0.16 eV and the stretched side 2.19, and neither counts for a target. The integral of the spin density's size, which is 0.76 μB per atom, changes by −0.14% when squeezed and by +0.14% when stretched, so d ln m/d ln V is 0.14."]}, "run_times": {"this_calculation": ["The learned potential PET-OMat, finite-difference Hessian to precondition DFT's relaxation, 9 runs (20 atoms): 8 to 13 s each on 4 vCPUs (Intel Xeon), summing to 88 s.", "VASP, vdW-DF-cx relaxation in a fixed cell, 9 runs (20 atoms, 200 k-points, spin-polarised): from 19 min (3 steps) to 58 min (5 steps) on 32 vCPUs, summing to 5.3 h.", "VASP, vdW-DF-cx single point with band energies, 3 runs (20 atoms, 200 k-points, spin-polarised): from 18 min (bands at 220 k-points) to 22 min (bands at 180 k-points) on 32 vCPUs (Intel Xeon), summing to 58 min.", "Together these used 199 vCPU-hours."]}}